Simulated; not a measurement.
{"formula": "Mg2GaPN4", "space_group": "Pmn2_1", "property": "point defect", "of": {"defect": "Li on Mg's site"}, "method": {"name": "HSE06 supercell at one k-point, with the atoms held where r²SCAN left them after a search in PBEsol, and corrected for its size", "program": "VASP 6.6.1, with our DFT code for the band gap and the permittivities, and pydefect 0.10.1 for the correction", "known_error": "Only two deep acceptors' levels were checked, which were 0.06 and 0.13 eV deeper than measured; it binds localised holes less deeply than our study in r²SCAN, by up to 2 eV in the widest gaps."}, "notes": ["Charges from +1 to −1 were calculated, in a supercell of 64 atoms whose images lie 9.8 Å apart. There, at one mean-value k-point, away from Γ, VASP relaxed nine defect structures with PBEsol, and then, with r²SCAN, the best at each charge that the defect held. A relaxation stops, often at its first step in the second functional, once it is predicted to gain under 4 meV more in the first or 8 meV in the second, and that gain is counted. One that runs out of steps may have up to 50 meV left. The size correction (after Kumagai and Oba) uses a static permittivity of 7.3 to 9.7 by axis.", "Only the nearest neighbours are listed, so longer bonds may be left out.", "The remaining notes are on the crystal's structure and ground state.", "The gap in r²SCAN is typically 20 to 30% too narrow, by our tests."], "caution": "Some of these results are doubtful; see the notes after them.", "structure": {"cell": {"a": 6.144, "b": 5.633, "c": 5.075}, "sites": [["Mg", "4b", 0.2479, 0.171, 0], ["Ga", "2a", 0, 0.3542, 0.4933], ["P", "2a", 0, 0.6644, 0.9904], ["N", "2a", 0, 0.3924, 0.1112], ["N", "2a", 0, 0.6553, 0.667], ["N", "4b", 0.2226, 0.8126, 0.089]], "relaxed_in": "r²SCAN", "starting_structure": "a calculated one from the Alexandria database"}, "values": {"host_band_gap_eV": 4.05, "stable_charges": [0, -1], "further_charges_may_be_stable": true, "transition_levels": [{"charges": "0/-1", "above_valence_band_eV": 0.73, "below_conduction_band_eV": 3.31}]}, "ground_state": {"method": "r²SCAN", "program": "our DFT code", "energy_above_hull_meV_per_atom": 34, "magnetic_order": "none"}, "notes_on_the_results": {"notes": ["VASP then ran HSE06 on two of the defect's structures and on the perfect cell, with the atoms held. Those are the states that were stable in r²SCAN or might become so, and the hybrid hasn't tested any other charge. The valence-band top is the perfect cell's highest level, moved by r²SCAN's step from its k-point to the true top, and the gap of 4.0 eV is HSE06's by our DFT code.", "As the Fermi level rises through the gap, the defect's charge goes from 0 to −1. (0/−1) lies 0.73 eV above the valence-band top and 3.31 eV below the conduction-band bottom. No positive state was found to be stable in the gap (but no starting structure put a second hole into the first one's distortion).", "Counting from the valence-band top, the study from r²SCAN's energies, in the same gap, has (0/−1) at 1.00 eV. That study's energy at a charge of 0 isn't plain r²SCAN's, whose self-interaction tends to spread a carrier. The trapped hole's energy is taken from its orbital, as calculated in the same structure without that carrier.", "At a charge of −1, it has 4 N at 1.99 to 2.10 Å, where Mg had 4 N at 2.02 to 2.10 Å. At a charge of 0, with one unpaired electron and 52% of the atoms' spin on one N, it has 4 N at 2.05 to 2.10 Å, where Mg had 4 N at 2.02 to 2.10 Å.", "With self-interaction taken out, the study in r²SCAN traps a hole 1.00 eV from the valence-band top, at a charge of 0. Methods can differ by half an eV or more on such a carrier, even on one structure.", "HSE06 often makes so wide a gap too narrow, by a few tenths of an eV or, in the widest, by over 2 eV, so levels may lie further from one edge or both than is given, and one just inside the true gap may be missed."]}, "run_times": {"this_property": ["Our DFT code, r²SCAN single point (16 atoms, 54 k-points): 19 s on 4 vCPUs (Intel Xeon Platinum 8375C).", "Our DFT code, HSE06 single point with band energies (16 atoms, 36 k-points, bands at 1 k-point): 40 s on 16 vCPUs (AMD EPYC).", "Our DFT code, r²SCAN single point with band energies (16 atoms, 108 k-points, bands at 4 k-points): 10 s on 4 vCPUs (Intel Xeon 6975P-C).", "Our DFT code, r²SCAN DFPT Γ-point phonons, permittivity and Born charges with their ground state (16 atoms, 54 k-points, further k-points of its own for the field's response): 47 s on 16 vCPUs (AMD EPYC).", "pydefect, finite-size charge corrections, 16 runs: 2 to 3 s each on 4 vCPUs (AMD EPYC), summing to 46 s.", "Its runs, timed or not, include those on the perfect crystal, and the semilocal search for the defect's structures."]}}